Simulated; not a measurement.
{"formula": "SrRuO3", "space_group": "P2_1/m", "property": "surface energy and band edges", "of": {"face": "(0 0 1)", "termination": "O, with RuO at 0.20 Å beneath it as cut"}, "method": {"name": "r²SCAN on a slab, with HSE06 for the band edges that are marked so", "program": "dft", "known_error": "Magnets with a gap are untested, and on ten faces of other crystals ionisation energies were on average 0.8 eV too low in r²SCAN and 0.4 eV off in HSE06, and up to 1.7 and 1.1 too low."}, "notes": ["The slab was started in the crystal's magnetic order, and no other was tried at the face.", "The band edges are the crystal's own, and leave out the face's states in the gap.", "The moments are sizes, for each element's outermost atoms, however deep those lie. Each is within a sphere whose radius is about 0.4 of its atom's shortest bond, so a change in that bond at the face changes the value by that alone.", "The cut breaks 10.0 Ru–O (2.08 Å) and 10.0 Sr–O (2.65 Å) bonds per nm², for the two new faces together.", "The slab's atoms weren't shaken in DFT, so any distortion that orders the orbitals at the face may have been missed. In our tests with a U on six faces whose ions have a choice of orbitals, shaking lowered two surface energies, by 12 and 23%.", "The slab is bare and stoichiometric. A learned potential (PET-OMat) chose its cut and starting positions, from which r²SCAN relaxed it, with its middle held. A reconstruction may have been missed.", "The remaining notes are on the crystal's structure and ground state.", "r²SCAN can choose the wrong magnetic order, or give one to a crystal that really has none."], "caution": "Some of these results are doubtful; see the notes after them.", "values": {"surface_energy_J_per_m2": 1.16, "ionisation_energy_eV": 4.8, "electron_affinity_eV": 3.75, "ionisation_energy_hse06_eV": 5.77, "electron_affinity_hse06_eV": 3.32, "gap_at_face_eV": 0.83, "filled_surface_states_above_valence_top_eV": 0.21, "tensile_surface_stress_averaged_over_directions_N_per_m": 2.7, "outer_atoms_move_out_from_slab_middle_A": {"O": -0.06}, "moment_within_spheres_of_topmost_atoms_μB": {"Ru": 0.93, "O": 0.09}, "their_moment_within_spheres_in_the_crystal_μB": {"Ru": 0.97, "O": 0.05}}, "structure": {"cell": {"a": 6.19, "b": 3.241, "c": 6.656, "beta": 101.65}, "sites": [["Sr", "2e", 0.1771, 0.25, 0.2772], ["Ru", "2e", 0.6689, 0.25, 0.1635], ["O", "2e", 0.1388, 0.25, 0.8735], ["O", "2e", 0.5487, 0.25, 0.8483], ["O", "2e", 0.7573, 0.25, 0.4417]], "relaxed_in": "r²SCAN", "starting_structure": "a calculated one from the Alexandria database", "slab": {"atoms": 40, "thickness_A": 26.1, "surface_cell": {"a": 3.24, "b": 6.19, "gamma": 90.0}}}, "ground_state": {"method": "r²SCAN", "program": "dft", "energy_above_hull_meV_per_atom": 67, "magnetic_order": "antiferromagnetic"}, "notes_on_the_results": {"notes": ["Those differ slightly, which adds to the error of any difference between the runs, and can by itself fail a check.", "Another cut of this face gives 1.33 J/m².", "The remaining notes are on the crystal's structure and ground state.", "The crystal lies 67 meV per atom above another structure of this formula, one from the Materials Project in space group Pnma.", "Without a U, the gap in r²SCAN of a compound with moments on an open d shell can be several times too narrow.", "The ground state leaves out spin–orbit coupling, which is strong on Ru, and can change or remove the moments, and with them the order and any gap."]}, "run_times": {"this_property": ["The learned potential PET-OMat, first guess at the structure, which DFT may not use (20 atoms): 14 s on 4 vCPUs (Intel Xeon).", "The learned potential PET-OMat, screening and relaxations of candidate slabs, 4 runs: from 39 s (at most 96 atoms, 1 face) to 5.5 min (at most 96 atoms, 12 faces) on 16 vCPUs, summing to 11 min.", "r²SCAN relaxation in a fixed cell, 11 runs (spin-polarised, cell with vacuum): from 12 s (20 atoms, 15 k-points, 5 steps) to 16 min (120 atoms, 18 k-points, 9 steps) on 16 vCPUs, summing to 48 min.", "r²SCAN single point, 17 runs (spin-polarised): from 9 s (20 atoms, 56 k-points) to 25 min (120 atoms, 32 k-points, cell with vacuum) on 16 vCPUs (Intel Xeon), summing to 58 min.", "r²SCAN single point, 3 runs (20 atoms, cell with vacuum): from 14 s (15 k-points) to 41 s (45 k-points) on 4 vCPUs (Intel Xeon), summing to 73 s.", "r²SCAN single point with band energies, 5 runs (spin-polarised, cell with vacuum): from 81 s (40 atoms, 45 k-points, bands at 28 k-points) to 12 min (120 atoms, 32 k-points, bands at 17 k-points) on 16 vCPUs, summing to 27 min.", "r²SCAN single point with band energies (20 atoms, 30 k-points, bands at 1 k-point, spin-polarised): 19 s on 4 vCPUs (Intel Xeon).", "HSE06 single point with band energies (20 atoms, 30 k-points, bands at 5 k-points, spin-polarised): 96 s on 16 vCPUs (Intel Xeon).", "HSE06 single point, 2 runs (80 atoms, 6 k-points, spin-polarised, cell with vacuum): 12 to 26 min each on 32 vCPUs (Intel Xeon).", "HSE06 single point, 3 runs (cell with vacuum): from 35 s (20 atoms, 15 k-points) to 4.7 min (40 atoms, 10 k-points, spin-polarised) on 16 vCPUs (Intel Xeon), summing to 7.2 min.", "r²SCAN relaxation in a fixed cell, 2 runs (20 atoms, 15 k-points, spin-polarised, cell with vacuum, 7 steps): 3.4 to 3.9 min each on 16 vCPUs (Intel Xeon).", "Together these used 63 vCPU-hours.", "These runs were for 5 cuts of its faces together."]}}